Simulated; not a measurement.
{"material": "amorphous SiO₂/largely crystalline HfO₂ with an oxide layer of 50% Gd and 50% Yb", "family": "dipole layers between amorphous silica and largely crystalline hafnia", "design": {"dopant": "Gd", "codopant": "Yb", "share": 50}, "added_cations_1e14_per_cm2": {"Gd": 3.63, "Yb": 3.63}, "method": "Learned potentials made this structure. NEP89 quenched the two films, and PET-MAD relaxed them, and then, with every mass set to 25 u, melted the middle of the stack at 5000 K, held it at 3200 K for 4.5 ps, cooled it to 1400 K in 9 ps and then to 100 K, and relaxed it. r²SCAN in VASP at 420 eV (PAW, Γ point, dipole correction) then relaxed it for up to 12 steps, towards 0.12 eV/Å. Atoms tagged 0 stayed where the potentials put them, and those tagged 2 moved as one body. A threshold shift is the vacuum step of a blank, which is the same stack with a layer of HfO₂, less this stack's. The learned potential is poor for open 4f shells, so it melted Y in place of Gd, and only the DFT relaxation tells the two apart. There Gd is trivalent, with its 4f electrons held in the core, so their levels are left out of the gap. The learned potential is poor for open 4f shells, so it melted Lu in place of Yb, and only the DFT relaxation tells the two apart. There Yb is trivalent, with its 4f electrons held in the core, so their levels are left out of the gap. Our DFT code has no PAW file of Eu, Gd or Yb with 4f in the core, so VASP calculated these cells. The undoped ones are our DFT code's.", "check_against_measurements": "This method missed its check: for six elements, differences between mean shifts were 0.32 V off, where 0.25 was allowed and predicting no change gives 0.44. That supports a large change's direction, and not its size. The other quantities are unchecked. Measured with Gd alone, in other stacks: about −0.35 V from a cap of unknown dose, though +0.11 V without the gate's silicon overlayer (Caraveo-Frescas et al., Applied Physics Letters, 2012). No measured shift was compared for Yb.", "limits": "There is no silicon channel, gate metal or fixed charge, and the layer was put at the interface by hand. The potentials have no explicit long-range electrostatics. PET-MAD's energies favour large dipoles more than r²SCAN's do, so it probably exaggerates differences between layers. The slab's free faces can set its gap. The melt's height is fixed by an assumed volume for each oxide, which the added thickness mostly repeats.", "note": "This is one small glass. Its step scatters from glass to glass by 0.6 to 1.2 V, depending on the layer, so only the mean of many is a prediction. A state's shares are of its weight inside VASP's PAW spheres, and another division would give other shares.", "zero_of_the_shifts": "The blank only adds HfO₂ to HfO₂, which should shift nothing, yet its vacuum step lies 0.26 ± 0.05 V from that of the stack with no layer, for an unknown cause. So the zero of these shifts is unsure by about that much, and those from the blank were mostly more negative than the measured ones.", "threshold_shift_of_all_cells_V": {"mean": -0.424, "standard_error": 0.083, "cells": 128, "mean_from_the_stack_with_no_layer": -0.159}, "r2SCAN": {"vacuum_step_hafnia_less_silica_eV": -1.246, "slab_gap_eV": 4.089, "highest_filled_state_shares": {"O": 0.94, "Si": 0.02, "Hf": 0.0, "Gd": 0.02, "Yb": 0.02}, "lowest_empty_state_shares": {"O": 0.21, "Si": 0.03, "Hf": 0.23, "Gd": 0.44, "Yb": 0.09}, "threshold_shift_V": 0.101, "largest_force_left_eV_per_angstrom": 0.261, "dopants": {"Gd": {"effective_coordination_number": 4.58, "oxygen_bond_angstrom": 2.267, "share_of_its_oxygens_on_Si": 0.65, "share_of_its_oxygens_on_Hf": 0.41}, "Yb": {"effective_coordination_number": 5.44, "oxygen_bond_angstrom": 2.199, "share_of_its_oxygens_on_Si": 0.43, "share_of_its_oxygens_on_Hf": 0.65}}, "Si_O_Si_bridges": 39, "oxygens_on_one_Si": 18, "O_O_bonds": 0}, "structure_from_the_learned_potentials": {"cell_angstrom": [10.5, 10.5, 29.0], "elements": "O O O O O O O O O Si O O Si Si O Si Si Si O O O O O O O Si O O O O O Si O O O O O O O O O O Si Si Si O Si O O O Si O O O Si Si O O Si Si Si O Si O Si Si O O Si O Si Si O Hf O O Hf Hf Hf O O Hf Hf O O O O Hf O O O O Hf Hf Hf Hf Hf O O O O Hf Hf O O O Hf O Hf O O O Hf Hf O O Hf O O Hf O Hf O O O Hf Hf O O O O O O Hf O O O O O O O O O O O Gd Yb Gd Yb O Yb O O O Yb O O O O Gd O O O Gd", "tags": "01101110110101000101001000100111001000011100110111111101000100000100111121112212122111121122111111222112222212221121222222121221111122122212111111111111111111111111", "positions_angstrom": [[2.528, 2.356, 7.745], [4.02, 9.074, 9.224], [10.195, 8.219, 10.184], [9.384, 2.866, 5.472], [3.358, 3.639, 14.183], [6.413, 5.551, 12.592], [4.952, 6.739, 14.433], [5.701, 1.542, 8.13], [4.155, 2.02, 10.188], [2.49, 8.606, 9.472], [9.777, 0.232, 5.742], [2.449, 6.482, 13.166], [1.121, 2.605, 8.519], [8.086, 0.534, 16.157], [4.651, 5.591, 5.202], [5.046, 5.304, 8.356], [5.757, 1.38, 6.517], [10.316, 9.722, 9.573], [10.267, 6.33, 7.557], [8.507, 7.962, 12.064], [6.161, 8.542, 7.86], [0.676, 4.146, 8.362], [10.301, 6.082, 11.837], [8.3, 8.687, 6.19], [2.06, 7.514, 8.343], [2.782, 2.344, 6.126], [9.734, 0.31, 10.629], [6.246, 7.569, 5.417], [6.214, 5.723, 7.325], [6.339, 8.291, 13.153], [1.442, 9.861, 9.377], [2.228, 7.996, 12.588], [2.756, 3.814, 5.438], [6.211, 10.37, 6.043], [8.822, 2.4, 12.226], [10.495, 1.789, 7.677], [9.468, 9.701, 8.196], [2.093, 6.323, 6.033], [4.251, 1.66, 5.904], [6.34, 8.601, 10.515], [1.469, 2.283, 10.072], [4.96, 6.628, 9.344], [6.706, 8.83, 6.363], [8.045, 3.649, 6.058], [10.028, 7.618, 11.666], [6.816, 2.455, 10.512], [3.29, 5.213, 6.021], [7.582, 10.424, 12.06], [8.804, 9.595, 18.593], [2.939, 4.127, 11.369], [2.834, 2.562, 10.955], [5.477, 4.075, 9.261], [2.557, 8.003, 11.003], [2.961, 9.007, 13.608], [1.117, 7.121, 7.072], [8.99, 0.79, 12.001], [1.428, 1.684, 5.477], [7.371, 4.934, 5.23], [9.78, 4.975, 8.324], [2.454, 2.315, 13.865], [6.162, 5.963, 5.719], [6.855, 2.518, 6.082], [9.676, 9.382, 6.625], [8.59, 4.231, 7.498], [10.389, 1.69, 6.046], [5.398, 8.208, 9.228], [3.717, 4.89, 7.551], [0.492, 8.458, 6.38], [7.194, 8.871, 11.86], [9.062, 5.066, 9.761], [5.576, 2.441, 9.507], [6.454, 6.687, 13.78], [3.396, 8.872, 23.798], [3.428, 3.908, 18.584], [9.954, 3.649, 16.183], [4.902, 0.01, 18.156], [1.647, 2.472, 23.368], [1.647, 7.721, 23.365], [9.461, 2.62, 14.317], [6.899, 6.432, 23.734], [10.449, 0.174, 20.24], [3.396, 5.057, 22.267], [5.147, 7.72, 23.366], [0.479, 5.986, 15.156], [6.857, 5.223, 20.121], [6.699, 7.592, 19.021], [3.601, 7.81, 19.654], [10.4, 10.307, 22.267], [0.968, 8.591, 15.817], [0.614, 8.432, 12.683], [10.395, 3.622, 23.791], [5.146, 9.187, 21.978], [5.135, 1.362, 19.662], [10.471, 8.917, 17.638], [5.168, 6.553, 19.704], [9.135, 5.647, 15.837], [0.123, 3.92, 18.098], [2.414, 1.067, 14.866], [10.398, 6.433, 23.734], [3.398, 1.182, 23.74], [1.648, 3.936, 21.976], [3.247, 9.336, 18.365], [1.61, 6.622, 19.605], [8.649, 9.191, 21.974], [1.649, 1.21, 21.786], [8.65, 6.462, 21.78], [8.647, 2.47, 23.361], [10.398, 8.874, 23.792], [8.631, 0.946, 19.597], [6.894, 3.62, 23.787], [5.144, 1.208, 21.78], [6.898, 1.181, 23.731], [6.751, 3.952, 18.561], [1.561, 1.305, 19.634], [5.147, 6.459, 21.782], [6.781, 10.474, 20.11], [5.145, 2.471, 23.361], [8.646, 3.939, 21.973], [8.652, 1.211, 21.778], [10.396, 5.056, 22.266], [1.65, 6.458, 21.782], [6.897, 10.304, 22.265], [8.438, 4.824, 17.814], [3.397, 3.623, 23.793], [5.088, 2.781, 18.108], [6.896, 5.056, 22.265], [3.397, 10.305, 22.271], [10.054, 2.413, 19.217], [1.539, 10.407, 18.125], [1.872, 5.29, 17.882], [3.391, 2.52, 20.008], [3.353, 5.253, 20.133], [1.65, 9.185, 21.974], [8.648, 7.723, 23.362], [1.807, 7.836, 17.967], [3.397, 6.431, 23.738], [10.397, 1.181, 23.737], [5.144, 3.937, 21.971], [0.012, 7.83, 19.612], [6.898, 8.872, 23.791], [7.006, 2.476, 19.818], [9.633, 10.443, 16.108], [3.288, 0.034, 20.115], [6.898, 9.869, 15.922], [1.79, 2.752, 18.085], [2.282, 6.942, 16.066], [0.759, 5.048, 13.306], [4.157, 5.087, 12.838], [8.732, 6.679, 19.405], [3.988, 8.481, 16.595], [6.751, 9.457, 18.093], [9.094, 4.496, 13.847], [5.09, 5.255, 18.159], [0.915, 2.934, 13.759], [0.922, 10.109, 14.473], [7.883, 1.728, 15.089], [0.021, 5.198, 19.829], [7.753, 1.169, 17.646], [7.61, 6.554, 14.878], [4.923, 9.116, 14.844], [2.754, 1.718, 12.358], [9.878, 0.555, 13.347], [9.424, 7.152, 17.213], [7.92, 4.192, 11.291]]}, "structure_after_r2SCAN": {"cell_angstrom": [10.5, 10.5, 29.0], "elements": "O O O O O O O O O Si O O Si Si O Si Si Si O O O O O O O Si O O O O O Si O O O O O O O O O O Si Si Si O Si O O O Si O O O Si Si O O Si Si Si O Si O Si Si O O Si O Si Si O Hf O O Hf Hf Hf O O Hf Hf O O O O Hf O O O O Hf Hf Hf Hf Hf O O O O Hf Hf O O O Hf O Hf O O O Hf Hf O O Hf O O Hf O Hf O O O Hf Hf O O O O O O Hf O O O O O O O O O O O Gd Yb Gd Yb O Yb O O O Yb O O O O Gd O O O Gd", "tags": "01101110110101000101001000100111001000011100110111111101000100000100111121112212122111121122111111222112222212221121222222121221111122122212111111111111111111111111", "positions_angstrom": [[2.528, 2.356, 7.745], [4.005, 9.069, 9.267], [10.129, 7.971, 10.102], [9.384, 2.866, 5.472], [3.427, 3.218, 14.162], [6.362, 5.368, 12.481], [4.835, 6.379, 14.316], [5.701, 1.542, 8.13], [4.074, 2.132, 10.17], [2.5, 8.523, 9.52], [9.777, 0.232, 5.742], [2.352, 6.16, 13.096], [1.121, 2.605, 8.519], [8.017, 0.23, 15.99], [4.651, 5.591, 5.202], [5.046, 5.304, 8.356], [5.757, 1.38, 6.517], [10.281, 9.509, 9.574], [10.267, 6.33, 7.557], [8.429, 7.76, 12.016], [6.161, 8.542, 7.86], [0.676, 4.146, 8.362], [10.179, 5.831, 11.836], [8.3, 8.687, 6.19], [2.06, 7.514, 8.343], [2.782, 2.344, 6.126], [9.623, 0.036, 10.601], [6.246, 7.569, 5.417], [6.214, 5.723, 7.325], [6.232, 8.078, 13.158], [1.402, 9.731, 9.505], [2.146, 7.686, 12.521], [2.756, 3.814, 5.438], [6.211, 10.37, 6.043], [8.86, 2.124, 12.088], [10.495, 1.789, 7.677], [9.468, 9.701, 8.196], [2.093, 6.323, 6.033], [4.251, 1.66, 5.904], [6.302, 8.487, 10.516], [1.379, 2.135, 10.042], [4.905, 6.624, 9.308], [6.706, 8.83, 6.363], [8.045, 3.649, 6.058], [9.932, 7.366, 11.59], [6.715, 2.404, 10.574], [3.29, 5.213, 6.021], [7.493, 10.225, 12.107], [8.602, 9.145, 18.119], [2.531, 3.9, 11.563], [2.703, 2.38, 10.975], [5.483, 4.071, 9.249], [2.572, 7.754, 10.963], [2.852, 8.688, 13.548], [1.117, 7.121, 7.072], [8.925, 0.515, 11.954], [1.428, 1.684, 5.477], [7.371, 4.934, 5.23], [9.78, 4.975, 8.324], [2.498, 1.906, 13.834], [6.162, 5.963, 5.719], [6.855, 2.518, 6.082], [9.676, 9.382, 6.625], [8.59, 4.231, 7.498], [10.389, 1.69, 6.046], [5.376, 8.19, 9.216], [3.717, 4.89, 7.551], [0.492, 8.458, 6.38], [7.114, 8.676, 11.889], [9.047, 5.024, 9.743], [5.536, 2.439, 9.51], [6.35, 6.454, 13.723], [3.225, 8.074, 23.442], [3.287, 3.157, 18.222], [9.863, 3.158, 15.947], [4.78, -0.718, 17.848], [1.476, 1.673, 23.012], [1.477, 6.922, 23.01], [9.429, 2.22, 14.166], [6.728, 5.633, 23.378], [10.282, -0.594, 19.865], [3.225, 4.258, 21.911], [4.976, 6.921, 23.01], [0.392, 5.445, 14.902], [6.698, 4.415, 19.774], [6.55, 6.816, 18.713], [3.498, 7.013, 19.31], [10.23, 9.508, 21.911], [0.782, 8.075, 15.617], [0.547, 8.155, 12.578], [10.224, 2.824, 23.435], [4.975, 8.388, 21.622], [4.968, 0.628, 19.354], [10.342, 8.295, 17.452], [5.045, 5.703, 19.351], [9.06, 5.154, 15.589], [-0.013, 3.256, 17.861], [2.566, 0.586, 14.76], [10.227, 5.634, 23.378], [3.228, 0.384, 23.384], [1.477, 3.138, 21.62], [3.12, 8.622, 18.134], [1.461, 5.912, 19.292], [8.479, 8.392, 21.618], [1.479, 0.411, 21.43], [8.48, 5.663, 21.424], [8.476, 1.671, 23.005], [10.227, 8.076, 23.436], [8.478, 0.33, 19.305], [6.724, 2.822, 23.431], [4.973, 0.409, 21.424], [6.728, 0.382, 23.375], [6.663, 3.069, 18.186], [1.375, 0.62, 19.308], [4.976, 5.66, 21.426], [6.645, 9.736, 19.748], [4.975, 1.672, 23.005], [8.476, 3.141, 21.617], [8.482, 0.412, 21.422], [10.226, 4.257, 21.91], [1.479, 5.66, 21.427], [6.727, 9.506, 21.909], [8.322, 4.186, 17.575], [3.226, 2.825, 23.438], [4.945, 1.998, 17.792], [6.726, 4.258, 21.91], [3.226, 9.507, 21.916], [9.988, 1.743, 19.049], [1.455, 9.751, 17.813], [1.702, 4.61, 17.607], [3.218, 1.764, 19.643], [3.211, 4.47, 19.783], [1.479, 8.386, 21.618], [8.478, 6.924, 23.006], [1.664, 7.184, 17.708], [3.226, 5.633, 23.382], [10.227, 0.383, 23.382], [4.974, 3.139, 21.616], [-0.167, 7.112, 19.299], [6.727, 8.074, 23.435], [6.778, 1.756, 19.63], [9.585, 10.181, 15.909], [3.156, -0.716, 19.82], [6.83, 9.578, 15.804], [1.614, 2.06, 17.758], [2.195, 6.389, 15.728], [0.784, 4.584, 13.009], [4.16, 4.758, 12.814], [8.547, 5.882, 19.117], [3.852, 7.924, 16.334], [6.61, 8.682, 17.816], [9.002, 4.096, 13.642], [4.976, 4.446, 17.795], [0.948, 2.491, 13.778], [0.815, 9.749, 14.468], [7.789, 1.373, 14.849], [-0.125, 4.49, 19.556], [7.754, 1.07, 17.418], [7.526, 6.209, 14.77], [4.698, 9.065, 14.784], [2.76, 1.397, 12.273], [9.865, 0.241, 13.254], [9.285, 6.595, 16.971], [7.975, 4.08, 11.355]]}, "run_times": ["melt and quench of 2 cells with the learned potential PET-MAD, 64 runs (164 atoms): 2,868 to 4,470 s each on 4 vCPUs (AMD EPYC, Intel Xeon).", "r²SCAN relaxation in VASP, 128 runs (164 atoms): 917 to 5,126 s each on 16 vCPUs (AMD EPYC, Intel Xeon).", "HSE06 single point in VASP, 4 runs (164 atoms): 1,371 to 2,022 s each on 16 vCPUs (AMD EPYC, Intel Xeon)."]}